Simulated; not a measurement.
{"formula": "Pd2HfAl", "space_group": "Fm-3m", "property": "relaxed structure and ground state", "method": {"name": "r²SCAN", "program": "dft", "spin_orbit_shift_from": {"band gap": "r²SCAN+SOC", "formation energy": "r²SCAN+SOC"}, "in_general": "The crystal is relaxed with density functional theory in a plane-wave PAW code, using r²SCAN, a meta-GGA functional, with spin. DFT starts from a learned potential's guess (PET-MAD or PET-OMat) where that lies near the starting structure, and from the starting structure too where the guess goes far. A few collinear magnetic orders are tried wherever a moment survives, and the relaxation keeps the starting symmetry unless such an order lowers it. All this is at 0 K, for perfectly ordered crystals, without zero-point energy, spin–orbit coupling, a Hubbard U or long-range dispersion forces.", "caveats": ["In tests, the formation energies of hafnium's oxides and nitrides differed by up to 0.07 eV per atom between programs that used the same functional."]}, "structure": {"cell": {"a": 6.386}, "sites": [["Pd", "8c", 0.25, 0.25, 0.25], ["Hf", "4a", 0, 0, 0], ["Al", "4b", 0.5, 0.5, 0.5]], "relaxed_in": "r²SCAN", "starting_structure": "a calculated one from the Materials Project", "before_relaxation": {"space_group": "Fm-3m", "cell": {"a": 6.379}, "sites": [["Pd", "8c", 0.25, 0.25, 0.25], ["Hf", "4a", 0, 0, 0], ["Al", "4b", 0.5, 0.5, 0.5]]}}, "values": {"volume_Å3_per_atom": 16.28, "density_g_per_cm3": 10.67, "formation_energy_eV_per_atom": -0.835, "cohesive_energy_eV_per_atom": 5.37, "band_gap_eV": 0.0, "formation_energy_with_spin_orbit_eV_per_atom": -0.834, "band_gap_with_spin_orbit_eV": 0.0, "magnetic_order": "none"}, "notes_on_the_results": {"notes": ["Relaxed Pd₂HfAl: space group Fm-3m, 4 atoms in the primitive cell, 16.28 Å³ per atom, 10.67 g/cm³", "Neighbours: Pd has 4 Al at 2.77 Å, 4 Hf at 2.77 Å and 6 Pd at 3.19 Å. Hf has 8 Pd at 2.77 Å and 6 Al at 3.19 Å. Al has 8 Pd at 2.77 Å and 6 Hf at 3.19 Å.", "Formation energy: −0.835 eV per atom, from fcc Pd (space group Fm-3m, ferromagnetic in r²SCAN, unlike the real metal; the moments lower it by about 10 meV per atom), hcp Hf (space group P6_3/mmc) and fcc Al (space group Fm-3m).", "Magnetism: no moments. No lower state came from starting with parallel or opposed spins.", "Band gap (r²SCAN): none, so it is a metal. The density of states at the Fermi level, averaged over about 0.1 eV, is 0.55 per eV per atom.", "In r²SCAN it is a metal with spin–orbit coupling and without it. The coupling lowers the density of states at the Fermi level by 0.01 per eV per atom, to 0.54.", "In r²SCAN the coupling hardly changes the formation energy, though the value then rounds to −0.834."]}, "run_times": {"this_calculation": ["r²SCAN single point, 7 runs: from 3 s (4 atoms, 5×5×5 k-mesh, spin-polarised) to 9 s (8 atoms, 256 k-points, spin-polarised, light settings) on 4 vCPUs (AMD EPYC), summing to 40 s.", "r²SCAN relaxation, 2 runs (4 atoms, 4 steps): 6 s (8×8×8 k-mesh) and 9 s (15×15×15 k-mesh) on 4 vCPUs (AMD EPYC).", "r²SCAN single point with band energies (4 atoms, 9×9×9 k-mesh, bands at 132 k-points): 6 s on 4 vCPUs (AMD EPYC).", "r²SCAN single point with density of states (4 atoms, 13×13×13 k-mesh): 6 s on 4 vCPUs (AMD EPYC).", "r²SCAN+SOC single point with density of states (4 atoms, 13×13×13 k-mesh): 8 s on 16 vCPUs (AMD EPYC).", "Together these used 6.6 vCPU-minutes."]}}